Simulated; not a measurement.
{"formula": "La2Ni4SnP3", "space_group": "P-4m2", "property": "optical response and colour of a metal", "method": {"name": "r²SCAN", "program": "dft", "known_error": "In our tests on 21 metals, its reflectance near 633 nm missed the measured one by 4 percentage points in the median, but by 19 to 28 in copper, TiN and AuAl₂, and in an earlier test by 38 in VN."}, "notes": ["The spectrum is that of independent particles, without local fields or spin–orbit coupling. The free electrons' damping isn't calculated, but taken as 0.1 eV. The transitions between bands are smeared by 0.1 eV, and their lifetimes, which would smooth peaks and dips, are left out.", "A reflectance is a flat surface's at normal incidence, and the colour is that of its mirror reflection in daylight. They and ε are means over polarisations. The film is free-standing and has that mean ε, and the sunlight is AM1.5G. The sphere is far smaller than the wavelength, and a value for a range is a mean over photon energy.", "r²SCAN misplaces the f levels of La, so the transitions from or to them are unreliable.", "The lowest plasmon is taken as the first energy at which ε₁ rises through zero with an ε₂ under 2, or under 5 if that zero is sharp. The strongest peak of energy loss can lie far higher. Over 8 eV ε₁ often grazes zero, so the plasmon can be many eV wide, and another zero could have counted. Its energy hasn't been tested against measurement."], "values": {"unscreened_plasma_energy_of_free_electrons_eV": 3.64, "least_unscreened_plasma_energy_over_polarisations_eV": 2.73, "polarisation_of_plasmon_and_onset": "across c", "lowest_plasmon_eV": 15.81, "interband_onset_eV": null, "reflectance_percent": {"450 nm": 43, "550 nm": 45, "633 nm": 47, "650 nm": 47}, "permittivity_at_633_nm": {"ε1": 2.9, "ε2": 15}, "interband_ε2": {"0.5 eV": 51, "0.75 eV": 32, "1 eV": 18, "1.25 eV": 18, "1.5 eV": 15, "2 eV": 15, "3 eV": 11, "5 eV": 8.9}, "colour_CIELAB": {"L*": 73, "a*": 1, "b*": 3, "C*": 3}, "sunlight_absorbed_by_an_opaque_piece_percent": 49, "daylight_through_a_10_nm_film_percent": 31, "width_of_hyperbolic_range_eV": 0.0, "absorption_of_a_small_sphere_in_water_um2_per_um3": {"400 to 700 nm": 16, "700 to 1350 nm": 7.6}, "mean_interband_ε2_from_800_to_2500_nm": 24}, "structure": {"cell": {"a": 4.115, "c": 9.748}, "sites": [["La", "2g", 0, 0.5, 0.2322], ["Ni", "1a", 0, 0, 0], ["Ni", "1b", 0.5, 0.5, 0], ["Ni", "2g", 0, 0.5, 0.6423], ["Sn", "1c", 0.5, 0.5, 0.5], ["P", "1d", 0, 0, 0.5], ["P", "2g", 0, 0.5, 0.8788]], "relaxed_in": "r²SCAN", "starting_structure": "a calculated one from the Alexandria database"}, "ground_state": {"method": "r²SCAN", "program": "dft", "energy_above_hull_meV_per_atom": 106, "magnetic_order": "none"}, "notes_on_the_results": {"notes": ["The free electrons' plasma energy is 3.64 eV (4.0 across c and 2.7 along c). The plasmon is given for light polarised across c, where the crystal conducts best. That polarisation's ε₁ first rises through zero at 1.23 eV, but with an ε₂ of 21 that is too damped to count as a plasmon. The lowest zero that is sharp, or has little loss, is the plasmon at 15.81 eV.", "Up to 8 eV, the mean ε₂ of the transitions between bands has local peaks of 12 at 4.5 eV and 9.6 at 6.2 eV. For light polarised across c, the ε₂ of the transitions between bands is already over 1 at 0.3 eV, the lowest energy that is looked at, so no onset is given. A clear window, in which it stays under 1 just above the plasmon, is looked for only where the plasmon lies under 5 eV.", "At 633 nm, by axis, ε is 0.01 + 17i across c and 8.5 + 12i along c. Depending on the polarisation, it reflects 51% across c and 40% along c, a contrast of 11 points.", "The absorption of a small sphere of it in water has no strong, clear peak between 0.5 and 5 eV, but rises to 53 μm² per μm³ by 5 eV. The sphere's plasmon needs ε₁ near −3.5 and a small ε₂.", "From 4.56 eV to 5.40 eV, ε₁ is negative for one polarisation and positive for another, and that is the widest of several such stretches. But to count as hyperbolic it has to be larger in size than ε₂ in both, and no such range is 0.05 eV wide. Within that stretch it comes nearest at 4.80 eV, where ε is −1.5 + 10i across c and 1.6 + 9.6i along c."]}, "run_times": {"this_property": ["r²SCAN single point with independent-particle optics (10 atoms, 384 k-points, 192-point k-mesh for the optics, 157 bands, k·p interpolation between the k-points): 1.8 min on 4 vCPUs (AMD EPYC)."]}}